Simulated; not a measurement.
{"formula": "LaIn3", "space_group": "I4/mmm", "property": "plasma frequency and Fermi velocity", "method": {"name": "r²SCAN", "program": "The DFT code and BoltzTraP2 26.3.1", "known_error": "In our tests on 28 metals, its plasma frequencies missed the measured ones by 13% in the median and were mostly too high, most of all in the magnets Fe and FeSn, at 1.7 and 2.6 times the measured."}, "notes": ["BoltzTraP2 interpolated the bands from 638 irreducible k-points. The sums over the Fermi surface are at 300 K, without spin–orbit coupling. The plasma frequency is Drude's, unscreened. All electrons are taken to have one mean free path λ, which isn't calculated. Correlations that make electrons heavier are left out."], "caution": "The crystal's structure or ground state is in some doubt; see the notes after the results.", "structure": {"cell": {"a": 4.701, "c": 19.857}, "sites": [["La", "4e", 0, 0, 0.1204], ["In", "4c", 0, 0.5, 0], ["In", "4d", 0, 0.5, 0.25], ["In", "4e", 0, 0, 0.373]], "relaxed_in": "r²SCAN", "starting_structure": "a calculated one from the Alexandria database"}, "values": {"plasma_frequency_eV": 4.16, "rms_fermi_velocity_1e5_m_per_s": 5.4, "resistivity_times_mean_free_path_1e-16_ohm_m2": 16.6, "lowest_plasma_frequency_eV": 4.03, "highest_plasma_frequency_eV": 4.22, "resistivity_times_mean_free_path_along_best_axis_1e-16_ohm_m2": 16.5, "resistivity_times_mean_free_path_along_worst_axis_1e-16_ohm_m2": 16.6}, "ground_state": {"method": "r²SCAN", "program": "dft", "energy_above_hull_meV_per_atom": 71, "magnetic_order": "none"}, "notes_on_the_results": {"notes": ["The plasma frequency is 4.22 eV in the ab plane and 4.03 along c, with a root mean square of 4.16. On their own k-mesh, these sums have 0.62 states per eV and atom at the Fermi level.", "The resistivity times λ is 16.5 × 10⁻¹⁶ Ω m² in the ab plane and 16.6 along c, with a harmonic mean of 16.6.", "The remaining notes are on the crystal's structure and ground state.", "The crystal lies 71 meV per atom above another structure of this formula, one built by analogy with a form of LaAl₃, in space group P6_3/mmc.", "Another structure of this formula, one from the Materials Project in space group Pm-3m, lies 62 meV per atom below the crystal."]}, "run_times": {"this_property": ["r²SCAN single point with band energies (8 atoms, 243 k-points, bands at 46 k-points): 15 s on 4 vCPUs (Intel Xeon).", "r²SCAN single point with band energies, 6 runs (8 atoms, 243 k-points): from 8 s (bands at 108 k-points) to 17 s (bands at 320 k-points) on 16 vCPUs (Intel Xeon), summing to 79 s.", "BoltzTraP2, band interpolation and Boltzmann transport, 4 runs (8 atoms): from 7 s (5 bands, 46 irreducible k-points) to 10 s (6 bands, 638 irreducible k-points) on 4 vCPUs (AMD EPYC), summing to 31 s.", "Together these used 24 vCPU-minutes."]}}